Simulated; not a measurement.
{"fragment": "SiHF3", "formula": "SiHF3", "face": "NiSi(010)", "about": "Part of a network of reactions for the thermal atomic layer deposition of NiSi on itself. The slab was cut from the crystal at rev-vdW-DF2's lattice (a = 5.156, b = 3.364, c = 5.600 Å), and is 6.7 Å thick, with its lowest 40% of atoms held and Ni and Si outermost. In rev-vdW-DF2 its surface energy is 16% above that of the lowest face that was tried, (111), at chemical potentials midway between those of the film's equilibria with its two neighbouring solids. In rev-vdW-DF2's tests of this slab with Cl, CO and an adatom, a finer k-mesh than the energies' moved an energy of adsorption by up to 0.01 eV (0.9%), a wider cell (where the site was the same) by 0.05 eV (3.9%), and more held layers by 0.03 eV (2.3%), where the percentages are of those energies' mean size. Large adsorbates in the wide cell also shift the top atoms sideways, by up to 0.5 Å, which those tests don't cover. ", "method": "Plane-wave PAW DFT. rev-vdW-DF2 made the structures and vibrations, from starts that learned potentials proposed, and r²SCAN+rVV10, optB88-vdW and RPBE are single points on those structures. optB88-vdW is close kin to rev-vdW-DF2, so their agreement shows little, and RPBE has no dispersion, so it binds large fragments too weakly. A star marks what is adsorbed. Each fragment is alone in its cell on a clean face, where a film that grows is crowded and rough. Energies are electronic, with no zero-point energy unless they say so. The slab is Ni40Si40, with its lowest 32 atoms held, in a cell of 1.16 nm² by 25 Å, with a dipole correction. Its k-mesh is 2×2 shifted for structures and 3×3 shifted for energies, which are extrapolated from a Gaussian smearing of 0.2 eV. Each energy had a search for lower electronic states. rev-vdW-DF2's also tested for a magnet, and the other methods have spin only where it found one. Free molecules and solids were relaxed in rev-vdW-DF2 too, in cells and meshes of their own, and each method has one cutoff for them and the slab. Atoms count as bonded within 1.22 times the sum of their covalent radii plus 0.1 Å, and hollows of different stacking aren't told apart. Wavenumbers are with the slab held still, so by the reduced mass the stretch of a bond to one of its atoms is too low, by up to about half where that atom is much the lighter.", "search": "The learned potential PET-MAD relaxed 112 starts, which were made by bringing the free molecule down onto the face, and as that could put its centre on the slab, 48 more that were docked. It then tried 64 changes to the lowest. Another learned potential relaxed 144 more starts. DFT relaxed 5 of the proposed structures.", "known_errors": ["Against 9 binding energies of H, O and small molecules on Ru, Rh and Ir, derived from measurements, the mean absolute error was 0.33 eV (29% of the mean size) in rev-vdW-DF2, 0.49 (43%) in r²SCAN+rVV10, 0.33 (29%) in optB88-vdW and 0.29 (25%) in RPBE. In rev-vdW-DF2, all of them were too strong. RPBE's error is mostly that of NH₃ and two alkanes, which it binds too weakly or not at all. In rev-vdW-DF2, 7 differences between them of over 0.2 eV (0.61 on average) were 25% off, and 100% had the right sign. So rev-vdW-DF2 missed our pass mark (0.2 eV and 25%, with differences under 50% off and 85% right in sign). Trends between faces are barely tested. No measured case had a halogen, a precursor or a large ligand, or was on Mo or a compound.", "A random 75 early fragments were searched again, about three times as hard and from another seed. In rev-vdW-DF2 that found a state over 0.1 eV lower (3% of a mean formation energy) in 6 of them, by at most 0.8 eV. The larger ones among them had had about 50 to 65 starts on PET-MAD, where later ones have 112."], "first_starts_that_became_something_else_on_PET-MAD": {"SiF3* + H*": 5}, "adsorption_energy_eV": {"reaction": "SiHF3(g) → SiHF3*", "rev-vdW-DF2": -0.41, "r²SCAN+rVV10": -0.59, "optB88-vdW": -0.4, "RPBE": 0.18, "range": "0.77 eV, 195% of their mean size (0.19 eV without RPBE)", "signs": "differ, but only by RPBE's"}, "formation_energy_eV": {"reaction": "3 HF(g) + SiH4(g) → SiHF3* + 3 H2(g)", "rev-vdW-DF2": -4.32, "r²SCAN+rVV10": -4.75, "optB88-vdW": -4.46, "RPBE": -3.34, "range": "1.41 eV, 33% of their mean size (0.43 eV without RPBE)", "signs": "agree"}, "desorption": {"about": "Whole, by detailed balance with an ideal gas, assuming that every collision sticks with no barrier, on 15 sites a nm². It may react sooner. The adsorbate's atoms vibrate harmonically on a rigid slab, with imaginary modes and those under 50 cm⁻¹ raised to that, which understates the entropy of what is loosely bound.", "°C": [200, 300, 400], "rev-vdW-DF2_zero_point_change_on_adsorbing_eV": -0.02, "free_energy_of_adsorption_at_10_Pa_eV": {"rev-vdW-DF2": [0.76, 1.0, 1.23], "r²SCAN+rVV10": [0.58, 0.82, 1.05], "optB88-vdW": [0.78, 1.02, 1.25]}, "log10_rate_constant_per_s": {"rev-vdW-DF2": [12.0, 12.7, 13.1], "r²SCAN+rVV10": [10.1, 11.1, 11.8], "optB88-vdW": [12.2, 12.8, 13.2], "range": [2.1, 1.7, 1.4]}, "unbound_at_this_structure_or_too_weakly_bound_for_a_rate_in": ["RPBE"]}, "in_rev-vdW-DF2": {"bonded": "Si to 1 Ni; H to 1 Ni", "bonds_to_the_slab_Å": {"Si2–Ni(s)": [2.24], "H3–Ni(s)": [1.54]}, "own_bonds_Å": {"F1–Si2": 1.6, "Si2–H3": 1.79, "Si2–F4": 1.6, "Si2–F5": 1.62}, "bader_charge_e": -0.15, "bader_charges_e": {"F1": -0.85, "Si2": 2.72, "H3": -0.31, "F4": -0.85, "F5": -0.86}, "work_function_eV": {"clean": 5.01, "with_it": 5.57}, "d_band_centre_of_the_bonded_atoms_when_clean_eV": -1.77, "largest_move_of_a_slab_atom_Å": 0.26, "wavenumbers_cm-1": "32 39 46 145 163 165 292 299 416 502 749 843 874 887 1723", "poses_and_their_eV_above_it_on_the_structures_mesh": [["Si to 1 Ni; H to 1 Ni", 0.0], ["no bond to the slab", 0.21]], "structure_Å": "F1 0.00 0.00 3.17; Si2 1.26 0.52 2.34; H3 0.30 1.68 1.38; F4 1.94 1.68 3.21; F5 2.32 -0.69 2.46; Ni(s) 0.95 0.99 0.17"}, "doubts": ["Some of these results are doubtful; see the notes after them."], "notes_on_the_results": {"doubts": ["In DFT 2 of its 5 starts didn't stay whole, and the lowest of those became SiF3* + H*, so this minimum may be a high and short-lived one, whose energy is no guide to how strongly the face binds it."]}, "run_times": ["a search for a fragment's poses with the learned potential PET-MAD (85 atoms): 1,249 s on 16 vCPUs (Intel Xeon).", "relaxations with a learned potential, and not DFT (85 atoms): 10 s on one shared H100.", "rev-vdW-DF2 relaxation of a slab, 6 runs (80 to 85 atoms): 40 to 202 s each on 16 vCPUs (AMD EPYC, Intel Xeon).", "rev-vdW-DF2 single point on a slab, with a search for lower electronic states, 3 runs (80 to 85 atoms): 38 to 909 s each on 16 vCPUs (Intel Xeon).", "r²SCAN+rVV10 single point on a slab, with a search for lower electronic states, 2 runs (80 to 85 atoms): 183 to 477 s each on 16 vCPUs (AMD EPYC, Intel Xeon).", "optB88-vdW single point on a slab, with a search for lower electronic states, 2 runs (80 to 85 atoms): 35 to 82 s each on 16 vCPUs (AMD EPYC, Intel Xeon).", "RPBE single point on a slab, with a search for lower electronic states, 2 runs (80 to 85 atoms): 28 to 61 s each on 16 vCPUs (AMD EPYC).", "rev-vdW-DF2 force constants of an adsorbate by finite differences in the DFT code (85 atoms): 453 s on 16 vCPUs (AMD EPYC)."]}